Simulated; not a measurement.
{"material": "amorphous Sc₀.₇Sn₀.₃O₁.₄₁N₀.₁₆ on 4H-SiC", "family": "amorphous insulators on GaN and silicon carbide", "design": {"channel": "4H-SiC", "host": "Sc", "guest": "Sn", "share": 0.3, "nitrogen": 0.1}, "what": "one periodic stack of amorphous Sc₀.₇Sn₀.₃O₁.₄₁N₀.₁₆ and 4H-SiC(0001), with two interfaces", "formula": "Sc28Sn12C120H24N8O66Si120", "method": "Quenched from the melt with the learned potential PET-MAD, and partly relaxed in r²SCAN with the channel's inner planes held. The barriers use this stack's line-up, HSE06 edges for the channel, and dielectric-dependent PBE0 edges for the vibrating glass. The channel is two mirrored halves, whose backs are capped with hydrogen and face each other across a gap.", "check_against_measurements": {"summary": "Barriers for holes were compared with 18 photoemission values from three groups, mostly of simple oxides on GaN. A change of insulator within one group's values was 0.63 eV off, against 1.03 eV for predicting no change, but among the metal oxides alone it was hardly better than predicting no change. Barriers for electrons failed the same check (1.6 eV off, no better than no change), and oxynitrides, the interface's own dipole and the other properties are unchecked.", "properties": {"barrier for holes": {"bar": "missed, with an error in a change of 0.63 eV, where 0.5 was allowed and predicting no change gives 1.03", "least_change_taken_as_resolved": "0.65 eV"}}, "failed": {"barrier for electrons": "an error in a change of 1.63 eV, against a bar of 0.50 and 1.60 for predicting no change"}}, "known_limit": "Against 12 measured cases on GaN and SiC, ten of this method's conduction edges were within about 0.8 eV, as often high as low. MgO's was about 3 eV too low, and that of an oxide of Al and Ti 1.5 eV too high. So a change in the barrier for electrons between insulators was no better than predicting none.", "caveats": ["By our own rule, a cell is partly crystallised if its cations' strongest Bragg peak is over half a perfect crystal's. Glassy ones have 0.15 to 0.4 of it, and some lie between.", "The hybrid's gaps of these glasses can miss those of real films by about 2 eV either way. Silica's is 9.9 eV against a measured 8.9 (Afanas'ev and Stesmans, 2000), and MgO's barriers on GaN are 2.3 eV for holes and 0.1 for electrons, against a measured 1.2 and 2.8 (Supardan and colleagues, 2019)."], "quench_ps": 13.8, "partly_crystallised": false, "strongest_bragg_peak_of_the_cations": 0.348, "barriers_ev": {"electrons": -0.68, "holes": 1.397}, "r2scan_gap_at_one_k_point_ev": 1.466, "largest_force_left_ev_angstrom": 0.349, "structure_from_learned_potential": {"lattice_angstrom": [[9.228, 5.328, 0.0], [-9.228, 5.328, 0.0], [0.0, 0.0, 45.942]], "sites_fractional": [["Si", 0.0014, 0.5028, 0.5958], ["Si", 0.1681, 0.8339, 0.5971], ["Si", 0.0014, 0.0001, 0.5975], ["Si", 0.1661, 0.3318, 0.5963], ["Si", 0.3344, 0.6659, 0.5965], ["Si", 0.3321, 0.1645, 0.5967], ["Si", 0.5007, 0.4983, 0.5967], ["Si", 0.6666, 0.8299, 0.5969], ["Si", 0.5005, 0.9983, 0.5964], ["Si", 0.6662, 0.3315, 0.5967], ["Si", 0.8347, 0.6661, 0.5965], ["Si", 0.833, 0.1679, 0.5967], ["C", 0.1696, 0.6681, 0.5827], ["C", 0.3356, 0.0011, 0.5829], ["C", 0.1674, 0.1665, 0.583], ["C", 0.3335, 0.4985, 0.5833], ["C", 0.5009, 0.8324, 0.5831], ["C", 0.4993, 0.3319, 0.5833], ["C", 0.6657, 0.6646, 0.5828], ["C", 0.8329, 0.9991, 0.5839], ["C", 0.666, 0.1653, 0.5828], ["C", 0.8321, 0.4982, 0.5827], ["C", 0.0011, 0.8339, 0.5831], ["C", 0.0009, 0.3329, 0.5827], ["Si", 0.1673, 0.6672, 0.5418], ["Si", 0.3338, 0.0004, 0.5418], ["Si", 0.1667, 0.1665, 0.5418], ["Si", 0.3332, 0.4997, 0.5418], ["Si", 0.5001, 0.8332, 0.5418], ["Si", 0.4999, 0.3331, 0.5419], ["Si", 0.6663, 0.6663, 0.5418], ["Si", 0.8332, 0.9996, 0.5423], ["Si", 0.6665, 0.1665, 0.5418], ["Si", 0.8329, 0.4996, 0.5418], ["Si", 0.0002, 0.8335, 0.5421], ["Si", 0.0001, 0.3331, 0.5418], ["C", 0.1667, 0.5, 0.5281], ["C", 0.3333, 0.8333, 0.5281], ["C", 0.1667, 1.0, 0.5281], ["C", 0.3333, 0.3333, 0.5281], ["C", 0.5, 0.6667, 0.5281], ["C", 0.5, 0.1667, 0.5281], ["C", 0.6667, 0.5, 0.5281], ["C", 0.8333, 0.8333, 0.5281], ["C", 0.6667, 1.0, 0.5281], ["C", 0.8333, 0.3333, 0.5281], ["C", 0.0, 0.6667, 0.5281], ["C", 0.0, 0.1667, 0.5281], ["Si", 0.1667, 0.5, 0.4869], ["Si", 0.3333, 0.8333, 0.4869], ["Si", 0.1667, 1.0, 0.4869], ["Si", 0.3333, 0.3333, 0.4869], ["Si", 0.5, 0.6667, 0.4869], ["Si", 0.5, 0.1667, 0.4869], ["Si", 0.6667, 0.5, 0.4869], ["Si", 0.8333, 0.8333, 0.4869], ["Si", 0.6667, 1.0, 0.4869], ["Si", 0.8333, 0.3333, 0.4869], ["Si", 0.0, 0.6667, 0.4869], ["Si", 0.0, 0.1667, 0.4869], ["C", 0.1667, 0.6667, 0.4732], ["C", 0.3333, 0.0, 0.4732], ["C", 0.1667, 0.1667, 0.4732], ["C", 0.3333, 0.5, 0.4732], ["C", 0.5, 0.8333, 0.4732], ["C", 0.5, 0.3333, 0.4732], ["C", 0.6667, 0.6667, 0.4732], ["C", 0.8333, 0.0, 0.4732], ["C", 0.6667, 0.1667, 0.4732], ["C", 0.8333, 0.5, 0.4732], ["C", 0.0, 0.8333, 0.4732], ["C", 0.0, 0.3333, 0.4732], ["Si", 0.1667, 0.6667, 0.4321], ["Si", 0.3333, 0.0, 0.4321], ["Si", 0.1667, 0.1667, 0.4321], ["Si", 0.3333, 0.5, 0.4321], ["Si", 0.5, 0.8333, 0.4321], ["Si", 0.5, 0.3333, 0.4321], ["Si", 0.6667, 0.6667, 0.4321], ["Si", 0.8333, 0.0, 0.4321], ["Si", 0.6667, 0.1667, 0.4321], ["Si", 0.8333, 0.5, 0.4321], ["Si", 0.0, 0.8333, 0.4321], ["Si", 0.0, 0.3333, 0.4321], ["C", 1.0, 0.5, 0.4185], ["C", 0.1667, 0.8333, 0.4185], ["C", 0.0, 0.0, 0.4185], ["C", 0.1667, 0.3333, 0.4185], ["C", 0.3333, 0.6667, 0.4185], ["C", 0.3333, 0.1667, 0.4185], ["C", 0.5, 0.5, 0.4185], ["C", 0.6667, 0.8333, 0.4185], ["C", 0.5, 1.0, 0.4185], ["C", 0.6667, 0.3333, 0.4185], ["C", 0.8333, 0.6667, 0.4185], ["C", 0.8333, 0.1667, 0.4185], ["Si", 1.0, 0.5, 0.3773], ["Si", 0.1667, 0.8333, 0.3773], ["Si", 0.0, 0.0, 0.3773], ["Si", 0.1667, 0.3333, 0.3773], ["Si", 0.3333, 0.6667, 0.3773], ["Si", 0.3333, 0.1667, 0.3773], ["Si", 0.5, 0.5, 0.3773], ["Si", 0.6667, 0.8333, 0.3773], ["Si", 0.5, 1.0, 0.3773], ["Si", 0.6667, 0.3333, 0.3773], ["Si", 0.8333, 0.6667, 0.3773], ["Si", 0.8333, 0.1667, 0.3773], ["C", 0.1667, 0.6667, 0.3636], ["C", 0.3333, 0.0, 0.3636], ["C", 0.1667, 0.1667, 0.3636], ["C", 0.3333, 0.5, 0.3636], ["C", 0.5, 0.8333, 0.3636], ["C", 0.5, 0.3333, 0.3636], ["C", 0.6667, 0.6667, 0.3636], ["C", 0.8333, 0.0, 0.3636], ["C", 0.6667, 0.1667, 0.3636], ["C", 0.8333, 0.5, 0.3636], ["C", 0.0, 0.8333, 0.3636], ["C", 0.0, 0.3333, 0.3636], ["H", 0.1667, 0.6667, 0.3403], ["H", 0.3333, 0.0, 0.3403], ["H", 0.1667, 0.1667, 0.3403], ["H", 0.3333, 0.5, 0.3403], ["H", 0.5, 0.8333, 0.3403], ["H", 0.5, 0.3333, 0.3403], ["H", 0.6667, 0.6667, 0.3403], ["H", 0.8333, 0.0, 0.3403], ["H", 0.6667, 0.1667, 0.3403], ["H", 0.8333, 0.5, 0.3403], ["H", 0.0, 0.8333, 0.3403], ["H", 0.0, 0.3333, 0.3403], ["Si", 0.001, 0.5015, 0.9994], ["Si", 0.1691, 0.8366, 0.998], ["Si", 0.9996, 0.0035, 0.001], ["Si", 0.1686, 0.3368, 0.0002], ["Si", 0.3325, 0.6667, 0.9991], ["Si", 0.3341, 0.1673, 0.9996], ["Si", 0.5019, 0.5047, 0.9983], ["Si", 0.6665, 0.8347, 0.0013], ["Si", 0.5001, 0.0047, 0.0], ["Si", 0.6723, 0.3415, 0.0008], ["Si", 0.8352, 0.6692, 0.999], ["Si", 0.8338, 0.167, 0.0013], ["C", 0.1674, 0.6693, 0.0127], ["C", 0.3335, 0.0015, 0.0135], ["C", 0.1688, 0.1698, 0.0136], ["C", 0.3349, 0.5024, 0.0135], ["C", 0.4985, 0.8359, 0.0131], ["C", 0.5007, 0.3362, 0.0125], ["C", 0.6679, 0.6683, 0.0136], ["C", 0.8327, 0.0007, 0.0148], ["C", 0.6671, 0.1697, 0.0138], ["C", 0.8376, 0.5047, 0.0143], ["C", 0.0028, 0.8367, 0.0127], ["C", 0.001, 0.335, 0.0136], ["Si", 0.1667, 0.6672, 0.0542], ["Si", 0.3331, 0.9999, 0.0546], ["Si", 0.1674, 0.1674, 0.0548], ["Si", 0.3338, 0.5005, 0.0545], ["Si", 0.4992, 0.8336, 0.0546], ["Si", 0.4999, 0.3341, 0.0542], ["Si", 0.6668, 0.6665, 0.0546], ["Si", 0.8332, 0.9999, 0.0553], ["Si", 0.6665, 0.1671, 0.0549], ["Si", 0.8344, 0.5011, 0.0549], ["Si", 0.0006, 0.8336, 0.0542], ["Si", 0.0003, 0.3339, 0.0548], ["C", 0.1667, 0.5, 0.0684], ["C", 0.3333, 0.8333, 0.0684], ["C", 0.1667, 1.0, 0.0684], ["C", 0.3333, 0.3333, 0.0684], ["C", 0.5, 0.6667, 0.0684], ["C", 0.5, 0.1667, 0.0684], ["C", 0.6667, 0.5, 0.0684], ["C", 0.8333, 0.8333, 0.0684], ["C", 0.6667, 1.0, 0.0684], ["C", 0.8333, 0.3333, 0.0684], ["C", 0.0, 0.6667, 0.0684], ["C", 0.0, 0.1667, 0.0684], ["Si", 0.1667, 0.5, 0.1096], ["Si", 0.3333, 0.8333, 0.1096], ["Si", 0.1667, 1.0, 0.1096], ["Si", 0.3333, 0.3333, 0.1096], ["Si", 0.5, 0.6667, 0.1096], ["Si", 0.5, 0.1667, 0.1096], ["Si", 0.6667, 0.5, 0.1096], ["Si", 0.8333, 0.8333, 0.1096], ["Si", 0.6667, 1.0, 0.1096], ["Si", 0.8333, 0.3333, 0.1096], ["Si", 0.0, 0.6667, 0.1096], ["Si", 0.0, 0.1667, 0.1096], ["C", 0.1667, 0.6667, 0.1233], ["C", 0.3333, 0.0, 0.1233], ["C", 0.1667, 0.1667, 0.1233], ["C", 0.3333, 0.5, 0.1233], ["C", 0.5, 0.8333, 0.1233], ["C", 0.5, 0.3333, 0.1233], ["C", 0.6667, 0.6667, 0.1233], ["C", 0.8333, 0.0, 0.1233], ["C", 0.6667, 0.1667, 0.1233], ["C", 0.8333, 0.5, 0.1233], ["C", 0.0, 0.8333, 0.1233], ["C", 0.0, 0.3333, 0.1233], ["Si", 0.1667, 0.6667, 0.1644], ["Si", 0.3333, 0.0, 0.1644], ["Si", 0.1667, 0.1667, 0.1644], ["Si", 0.3333, 0.5, 0.1644], ["Si", 0.5, 0.8333, 0.1644], ["Si", 0.5, 0.3333, 0.1644], ["Si", 0.6667, 0.6667, 0.1644], ["Si", 0.8333, 0.0, 0.1644], ["Si", 0.6667, 0.1667, 0.1644], ["Si", 0.8333, 0.5, 0.1644], ["Si", 0.0, 0.8333, 0.1644], ["Si", 0.0, 0.3333, 0.1644], ["C", 1.0, 0.5, 0.178], ["C", 0.1667, 0.8333, 0.178], ["C", 0.0, 0.0, 0.178], ["C", 0.1667, 0.3333, 0.178], ["C", 0.3333, 0.6667, 0.178], ["C", 0.3333, 0.1667, 0.178], ["C", 0.5, 0.5, 0.178], ["C", 0.6667, 0.8333, 0.178], ["C", 0.5, 1.0, 0.178], ["C", 0.6667, 0.3333, 0.178], ["C", 0.8333, 0.6667, 0.178], ["C", 0.8333, 0.1667, 0.178], ["Si", 1.0, 0.5, 0.2192], ["Si", 0.1667, 0.8333, 0.2192], ["Si", 0.0, 0.0, 0.2192], ["Si", 0.1667, 0.3333, 0.2192], ["Si", 0.3333, 0.6667, 0.2192], ["Si", 0.3333, 0.1667, 0.2192], ["Si", 0.5, 0.5, 0.2192], ["Si", 0.6667, 0.8333, 0.2192], ["Si", 0.5, 1.0, 0.2192], ["Si", 0.6667, 0.3333, 0.2192], ["Si", 0.8333, 0.6667, 0.2192], ["Si", 0.8333, 0.1667, 0.2192], ["C", 0.1667, 0.6667, 0.2329], ["C", 0.3333, 0.0, 0.2329], ["C", 0.1667, 0.1667, 0.2329], ["C", 0.3333, 0.5, 0.2329], ["C", 0.5, 0.8333, 0.2329], ["C", 0.5, 0.3333, 0.2329], ["C", 0.6667, 0.6667, 0.2329], ["C", 0.8333, 0.0, 0.2329], ["C", 0.6667, 0.1667, 0.2329], ["C", 0.8333, 0.5, 0.2329], ["C", 0.0, 0.8333, 0.2329], ["C", 0.0, 0.3333, 0.2329], ["H", 0.1667, 0.6667, 0.2562], ["H", 0.3333, 0.0, 0.2562], ["H", 0.1667, 0.1667, 0.2562], ["H", 0.3333, 0.5, 0.2562], ["H", 0.5, 0.8333, 0.2562], ["H", 0.5, 0.3333, 0.2562], ["H", 0.6667, 0.6667, 0.2562], ["H", 0.8333, 0.0, 0.2562], ["H", 0.6667, 0.1667, 0.2562], ["H", 0.8333, 0.5, 0.2562], ["H", 0.0, 0.8333, 0.2562], ["H", 0.0, 0.3333, 0.2562], ["O", 0.691, 0.1793, 0.7997], ["O", 0.1191, 0.2761, 0.906], ["Sc", 0.197, 0.6805, 0.7112], ["O", 0.8377, 0.6629, 0.9641], ["O", 0.8495, 0.8407, 0.6887], ["Sc", 0.8375, 0.8051, 0.8863], ["O", 0.5043, 0.52, 0.963], ["Sc", 0.6559, 0.456, 0.7682], ["O", 0.8464, 0.3262, 0.6859], ["O", 0.8249, 0.4655, 0.7913], ["O", 0.6666, 0.8246, 0.7366], ["O", 0.1623, 0.4855, 0.6852], ["O", 0.3187, 0.0085, 0.8136], ["O", 0.8313, 0.1843, 0.6321], ["Sc", 0.7182, 0.6846, 0.662], ["O", 0.1688, 0.3377, 0.9642], ["O", 0.657, 0.8148, 0.633], ["O", 0.6499, 0.3145, 0.6324], ["O", 0.5073, 0.6596, 0.6825], ["O", 0.6882, 0.3359, 0.74], ["Sc", 0.0321, 0.3363, 0.717], ["O", 0.0314, 0.5189, 0.906], ["Sc", 0.6819, 0.1914, 0.9424], ["O", 0.7736, 0.1162, 0.9122], ["N", 0.3258, 0.3141, 0.6842], ["O", 0.0046, 0.6602, 0.6936], ["Sc", 0.8182, 0.4815, 0.709], ["N", 0.827, 0.6391, 0.7433], ["Sc", 0.7942, 0.7959, 0.7655], ["Sc", 0.8778, 0.3167, 0.8868], ["O", 0.9934, 0.0189, 0.9657], ["Sn", 0.3285, 0.9886, 0.935], ["O", 0.6657, 0.8248, 0.9071], ["O", 0.7446, 0.3422, 0.9119], ["O", 0.8286, 0.6667, 0.6312], ["Sc", 0.9857, 0.6366, 0.7676], ["O", 0.7271, 0.1635, 0.8565], ["Sn", 0.1346, 0.1383, 0.6641], ["O", 0.1318, 0.0935, 0.7981], ["O", 0.9621, 0.9891, 0.9108], ["O", 0.3217, 0.1529, 0.9636], ["Sc", 0.1551, 0.1661, 0.9399], ["Sc", 0.6277, 0.9925, 0.8842], ["O", 0.4951, 0.1541, 0.6789], ["O", 0.5006, 0.0222, 0.9635], ["Sn", 0.0017, 0.8271, 0.7134], ["Sc", 0.9944, 0.3591, 0.6551], ["O", 0.3507, 0.6623, 0.6325], ["Sc", 0.1608, 0.4854, 0.9342], ["Sc", 0.3083, 0.9683, 0.6628], ["O", 0.1837, 0.8473, 0.6315], ["N", 0.4817, 0.8314, 0.7973], ["Sc", 0.8144, 0.9935, 0.7094], ["Sn", 0.3776, 0.7231, 0.8745], ["Sc", 0.8235, 0.1145, 0.8198], ["Sn", 0.5043, 0.3288, 0.6607], ["O", 0.6618, 0.8368, 0.9655], ["Sn", 0.3558, 0.3238, 0.7305], ["Sn", 0.5065, 0.8283, 0.6593], ["Sc", 0.5083, 0.6744, 0.9391], ["Sc", 0.8169, 0.9854, 0.9383], ["Sc", 0.957, 0.9093, 0.8247], ["O", 0.326, 0.6524, 0.7372], ["Sc", 0.8588, 0.5298, 0.9365], ["N", 0.0552, 0.8891, 0.8635], ["O", 0.9648, 0.263, 0.794], ["O", 0.5036, 0.991, 0.6329], ["O", 0.0066, 0.0126, 0.6326], ["O", 0.0059, 0.4991, 0.9635], ["O", 0.0016, 0.8066, 0.7924], ["O", 0.1808, 0.843, 0.962], ["O", 0.1604, 0.9912, 0.687], ["O", 0.5611, 0.3782, 0.8177], ["Sc", 0.816, 0.2881, 0.7655], ["N", 0.4261, 0.9556, 0.8985], ["O", 0.8901, 0.4549, 0.8541], ["O", 0.2947, 0.1874, 0.8536], ["O", 0.837, 0.9616, 0.7952], ["O", 0.2102, 0.7431, 0.8594], ["O", 0.3322, 0.6572, 0.9633], ["O", 0.3278, 0.164, 0.6334], ["O", 0.62, 0.6216, 0.7847], ["O", 0.8243, 0.1556, 0.9657], ["O", 0.163, 0.2946, 0.7414], ["O", 0.86, 0.6492, 0.9016], ["Sn", 0.1082, 0.1133, 0.8783], ["O", 0.0061, 0.5077, 0.6306], ["Sc", 0.0103, 0.1402, 0.7686], ["Sc", 0.725, 0.3344, 0.8272], ["N", 0.38, 0.2083, 0.7651], ["O", 0.1656, 0.3327, 0.6332], ["O", 0.6914, 0.3539, 0.9655], ["O", 0.9472, 0.0795, 0.8504], ["O", 0.3399, 0.5942, 0.9096], ["Sc", 0.6774, 0.167, 0.6636], ["Sc", 0.3254, 0.4946, 0.6616], ["Sc", 0.2686, 0.9603, 0.8593], ["O", 0.6639, 0.4935, 0.6831], ["O", 0.6624, 0.9894, 0.6824], ["O", 0.3447, 0.8229, 0.6825], ["O", 0.247, 0.0888, 0.9099], ["N", 0.1596, 0.8212, 0.7419], ["N", 0.5242, 0.9034, 0.8161], ["Sc", 0.0046, 0.6436, 0.8736], ["O", 0.7633, 0.7424, 0.8438], ["Sn", 0.5619, 0.5904, 0.8277], ["O", 0.4959, 0.4894, 0.6333], ["Sn", 0.4932, 0.6349, 0.729], ["Sn", 0.3499, 0.2173, 0.8111], ["Sn", 0.2094, 0.9714, 0.7734], ["O", 0.8666, 0.1626, 0.7389], ["O", 0.992, 0.1746, 0.685], ["O", 0.9927, 0.4793, 0.7396], ["O", 0.9687, 0.9663, 0.7405]]}, "structure_after_r2scan": {"lattice_angstrom": [[9.228, 5.328, 0.0], [-9.228, 5.328, 0.0], [0.0, 0.0, 45.942]], "sites_fractional": [["Si", 0.0003, 0.5022, 0.5959], ["Si", 0.1667, 0.833, 0.597], ["Si", 0.0, 0.9991, 0.5974], ["Si", 0.1645, 0.3306, 0.5962], ["Si", 0.3329, 0.6649, 0.5963], ["Si", 0.3307, 0.1636, 0.5965], ["Si", 0.4995, 0.4973, 0.5966], ["Si", 0.6655, 0.8292, 0.5968], ["Si", 0.4992, 0.9974, 0.5962], ["Si", 0.665, 0.3307, 0.5966], ["Si", 0.8337, 0.6653, 0.5966], ["Si", 0.8316, 0.167, 0.5966], ["C", 0.1683, 0.6673, 0.5828], ["C", 0.3344, 0.0002, 0.583], ["C", 0.166, 0.1655, 0.5831], ["C", 0.3323, 0.4975, 0.5834], ["C", 0.4998, 0.8315, 0.5831], ["C", 0.4982, 0.3311, 0.5833], ["C", 0.6649, 0.664, 0.5829], ["C", 0.8319, 0.9984, 0.584], ["C", 0.6649, 0.1645, 0.5828], ["C", 0.8313, 0.4975, 0.5828], ["C", 1.0, 0.833, 0.5832], ["C", 0.9997, 0.3323, 0.5828], ["Si", 0.1671, 0.667, 0.5418], ["Si", 0.3337, 0.0002, 0.5418], ["Si", 0.1665, 0.1663, 0.5418], ["Si", 0.333, 0.4994, 0.5418], ["Si", 0.4999, 0.8331, 0.5418], ["Si", 0.4997, 0.3329, 0.5419], ["Si", 0.6662, 0.6661, 0.5418], ["Si", 0.833, 0.9995, 0.5423], ["Si", 0.6663, 0.1663, 0.5417], ["Si", 0.8328, 0.4994, 0.5419], ["Si", 0.0, 0.8333, 0.5421], ["Si", 1.0, 0.333, 0.5418], ["C", 0.1667, 0.5, 0.5281], ["C", 0.3333, 0.8333, 0.5281], ["C", 0.1667, 1.0, 0.5281], ["C", 0.3333, 0.3333, 0.5281], ["C", 0.5, 0.6667, 0.5281], ["C", 0.5, 0.1667, 0.5281], ["C", 0.6667, 0.5, 0.5281], ["C", 0.8333, 0.8333, 0.5281], ["C", 0.6667, 1.0, 0.5281], ["C", 0.8333, 0.3333, 0.5281], ["C", 0.0, 0.6667, 0.5281], ["C", 0.0, 0.1667, 0.5281], ["Si", 0.1667, 0.5, 0.4869], ["Si", 0.3333, 0.8333, 0.4869], ["Si", 0.1667, 1.0, 0.4869], ["Si", 0.3333, 0.3333, 0.4869], ["Si", 0.5, 0.6667, 0.4869], ["Si", 0.5, 0.1667, 0.4869], ["Si", 0.6667, 0.5, 0.4869], ["Si", 0.8333, 0.8333, 0.4869], ["Si", 0.6667, 1.0, 0.4869], ["Si", 0.8333, 0.3333, 0.4869], ["Si", 0.0, 0.6667, 0.4869], ["Si", 0.0, 0.1667, 0.4869], ["C", 0.1667, 0.6667, 0.4732], ["C", 0.3333, 0.0, 0.4732], ["C", 0.1667, 0.1667, 0.4732], ["C", 0.3333, 0.5, 0.4732], ["C", 0.5, 0.8333, 0.4732], ["C", 0.5, 0.3333, 0.4732], ["C", 0.6667, 0.6667, 0.4732], ["C", 0.8333, 0.0, 0.4732], ["C", 0.6667, 0.1667, 0.4732], ["C", 0.8333, 0.5, 0.4732], ["C", 0.0, 0.8333, 0.4732], ["C", 0.0, 0.3333, 0.4732], ["Si", 0.1667, 0.6667, 0.4321], ["Si", 0.3333, 0.0, 0.4321], ["Si", 0.1667, 0.1667, 0.4321], ["Si", 0.3333, 0.5, 0.4321], ["Si", 0.5, 0.8333, 0.4321], ["Si", 0.5, 0.3333, 0.4321], ["Si", 0.6667, 0.6667, 0.4321], ["Si", 0.8333, 0.0, 0.4321], ["Si", 0.6667, 0.1667, 0.4321], ["Si", 0.8333, 0.5, 0.4321], ["Si", 0.0, 0.8333, 0.4321], ["Si", 0.0, 0.3333, 0.4321], ["C", 1.0, 0.5, 0.4185], ["C", 0.1667, 0.8333, 0.4185], ["C", 0.0, 0.0, 0.4185], ["C", 0.1667, 0.3333, 0.4185], ["C", 0.3333, 0.6667, 0.4185], ["C", 0.3333, 0.1667, 0.4185], ["C", 0.5, 0.5, 0.4185], ["C", 0.6667, 0.8333, 0.4185], ["C", 0.5, 1.0, 0.4185], ["C", 0.6667, 0.3333, 0.4185], ["C", 0.8333, 0.6667, 0.4185], ["C", 0.8333, 0.1667, 0.4185], ["Si", 1.0, 0.5, 0.3773], ["Si", 0.1667, 0.8333, 0.3773], ["Si", 0.0, 0.0, 0.3773], ["Si", 0.1667, 0.3333, 0.3773], ["Si", 0.3333, 0.6667, 0.3773], ["Si", 0.3333, 0.1667, 0.3773], ["Si", 0.5, 0.5, 0.3773], ["Si", 0.6667, 0.8333, 0.3773], ["Si", 0.5, 1.0, 0.3773], ["Si", 0.6667, 0.3333, 0.3773], ["Si", 0.8333, 0.6667, 0.3773], ["Si", 0.8333, 0.1667, 0.3773], ["C", 0.1667, 0.6667, 0.3636], ["C", 0.3333, 0.0, 0.3636], ["C", 0.1667, 0.1667, 0.3636], ["C", 0.3333, 0.5, 0.3636], ["C", 0.5, 0.8333, 0.3636], ["C", 0.5, 0.3333, 0.3636], ["C", 0.6667, 0.6667, 0.3636], ["C", 0.8333, 0.0, 0.3636], ["C", 0.6667, 0.1667, 0.3636], ["C", 0.8333, 0.5, 0.3636], ["C", 0.0, 0.8333, 0.3636], ["C", 0.0, 0.3333, 0.3636], ["H", 0.1667, 0.6667, 0.3403], ["H", 0.3333, 0.0, 0.3403], ["H", 0.1667, 0.1667, 0.3403], ["H", 0.3333, 0.5, 0.3403], ["H", 0.5, 0.8333, 0.3403], ["H", 0.5, 0.3333, 0.3403], ["H", 0.6667, 0.6667, 0.3403], ["H", 0.8333, 0.0, 0.3403], ["H", 0.6667, 0.1667, 0.3403], ["H", 0.8333, 0.5, 0.3403], ["H", 0.0, 0.8333, 0.3403], ["H", 0.0, 0.3333, 0.3403], ["Si", 0.0004, 0.5002, 0.9997], ["Si", 0.168, 0.8343, 0.9983], ["Si", 0.9994, 0.0023, 0.0009], ["Si", 0.1675, 0.3343, 0.9997], ["Si", 0.3317, 0.6651, 0.9995], ["Si", 0.3331, 0.1654, 0.9993], ["Si", 0.5009, 0.503, 0.9984], ["Si", 0.6656, 0.833, 0.0015], ["Si", 0.4996, 0.003, 0.0006], ["Si", 0.6711, 0.339, 0.0008], ["Si", 0.8339, 0.6675, 0.9992], ["Si", 0.8323, 0.1655, 0.0014], ["C", 0.1668, 0.6678, 0.0128], ["C", 0.3326, 0.0001, 0.0134], ["C", 0.1685, 0.1685, 0.0134], ["C", 0.3335, 0.5002, 0.0134], ["C", 0.4981, 0.8343, 0.0132], ["C", 0.4999, 0.3345, 0.0122], ["C", 0.667, 0.6668, 0.0136], ["C", 0.8324, 0.9995, 0.0146], ["C", 0.6665, 0.1683, 0.014], ["C", 0.8365, 0.5029, 0.0142], ["C", 0.0019, 0.8353, 0.0126], ["C", 0.0005, 0.3334, 0.0133], ["Si", 0.1665, 0.6669, 0.0543], ["Si", 0.3328, 0.9998, 0.0546], ["Si", 0.1674, 0.1673, 0.0546], ["Si", 0.3334, 0.4999, 0.0545], ["Si", 0.4991, 0.8332, 0.0547], ["Si", 0.4997, 0.3337, 0.0542], ["Si", 0.6666, 0.6662, 0.0546], ["Si", 0.8331, 0.9996, 0.0553], ["Si", 0.6664, 0.1669, 0.055], ["Si", 0.8342, 0.5007, 0.0548], ["Si", 0.0004, 0.8333, 0.0542], ["Si", 0.0002, 0.3335, 0.0547], ["C", 0.1667, 0.5, 0.0684], ["C", 0.3333, 0.8333, 0.0684], ["C", 0.1667, 1.0, 0.0684], ["C", 0.3333, 0.3333, 0.0684], ["C", 0.5, 0.6667, 0.0684], ["C", 0.5, 0.1667, 0.0684], ["C", 0.6667, 0.5, 0.0684], ["C", 0.8333, 0.8333, 0.0684], ["C", 0.6667, 1.0, 0.0684], ["C", 0.8333, 0.3333, 0.0684], ["C", 0.0, 0.6667, 0.0684], ["C", 0.0, 0.1667, 0.0684], ["Si", 0.1667, 0.5, 0.1096], ["Si", 0.3333, 0.8333, 0.1096], ["Si", 0.1667, 1.0, 0.1096], ["Si", 0.3333, 0.3333, 0.1096], ["Si", 0.5, 0.6667, 0.1096], ["Si", 0.5, 0.1667, 0.1096], ["Si", 0.6667, 0.5, 0.1096], ["Si", 0.8333, 0.8333, 0.1096], ["Si", 0.6667, 1.0, 0.1096], ["Si", 0.8333, 0.3333, 0.1096], ["Si", 0.0, 0.6667, 0.1096], ["Si", 0.0, 0.1667, 0.1096], ["C", 0.1667, 0.6667, 0.1233], ["C", 0.3333, 0.0, 0.1233], ["C", 0.1667, 0.1667, 0.1233], ["C", 0.3333, 0.5, 0.1233], ["C", 0.5, 0.8333, 0.1233], ["C", 0.5, 0.3333, 0.1233], ["C", 0.6667, 0.6667, 0.1233], ["C", 0.8333, 0.0, 0.1233], ["C", 0.6667, 0.1667, 0.1233], ["C", 0.8333, 0.5, 0.1233], ["C", 0.0, 0.8333, 0.1233], ["C", 0.0, 0.3333, 0.1233], ["Si", 0.1667, 0.6667, 0.1644], ["Si", 0.3333, 0.0, 0.1644], ["Si", 0.1667, 0.1667, 0.1644], ["Si", 0.3333, 0.5, 0.1644], ["Si", 0.5, 0.8333, 0.1644], ["Si", 0.5, 0.3333, 0.1644], ["Si", 0.6667, 0.6667, 0.1644], ["Si", 0.8333, 0.0, 0.1644], ["Si", 0.6667, 0.1667, 0.1644], ["Si", 0.8333, 0.5, 0.1644], ["Si", 0.0, 0.8333, 0.1644], ["Si", 0.0, 0.3333, 0.1644], ["C", 1.0, 0.5, 0.178], ["C", 0.1667, 0.8333, 0.178], ["C", 0.0, 0.0, 0.178], ["C", 0.1667, 0.3333, 0.178], ["C", 0.3333, 0.6667, 0.178], ["C", 0.3333, 0.1667, 0.178], ["C", 0.5, 0.5, 0.178], ["C", 0.6667, 0.8333, 0.178], ["C", 0.5, 1.0, 0.178], ["C", 0.6667, 0.3333, 0.178], ["C", 0.8333, 0.6667, 0.178], ["C", 0.8333, 0.1667, 0.178], ["Si", 1.0, 0.5, 0.2192], ["Si", 0.1667, 0.8333, 0.2192], ["Si", 0.0, 0.0, 0.2192], ["Si", 0.1667, 0.3333, 0.2192], ["Si", 0.3333, 0.6667, 0.2192], ["Si", 0.3333, 0.1667, 0.2192], ["Si", 0.5, 0.5, 0.2192], ["Si", 0.6667, 0.8333, 0.2192], ["Si", 0.5, 1.0, 0.2192], ["Si", 0.6667, 0.3333, 0.2192], ["Si", 0.8333, 0.6667, 0.2192], ["Si", 0.8333, 0.1667, 0.2192], ["C", 0.1667, 0.6667, 0.2329], ["C", 0.3333, 0.0, 0.2329], ["C", 0.1667, 0.1667, 0.2329], ["C", 0.3333, 0.5, 0.2329], ["C", 0.5, 0.8333, 0.2329], ["C", 0.5, 0.3333, 0.2329], ["C", 0.6667, 0.6667, 0.2329], ["C", 0.8333, 0.0, 0.2329], ["C", 0.6667, 0.1667, 0.2329], ["C", 0.8333, 0.5, 0.2329], ["C", 0.0, 0.8333, 0.2329], ["C", 0.0, 0.3333, 0.2329], ["H", 0.1667, 0.6667, 0.2562], ["H", 0.3333, 0.0, 0.2562], ["H", 0.1667, 0.1667, 0.2562], ["H", 0.3333, 0.5, 0.2562], ["H", 0.5, 0.8333, 0.2562], ["H", 0.5, 0.3333, 0.2562], ["H", 0.6667, 0.6667, 0.2562], ["H", 0.8333, 0.0, 0.2562], ["H", 0.6667, 0.1667, 0.2562], ["H", 0.8333, 0.5, 0.2562], ["H", 0.0, 0.8333, 0.2562], ["H", 0.0, 0.3333, 0.2562], ["O", 0.6746, 0.1688, 0.799], ["O", 0.1245, 0.2727, 0.9046], ["Sc", 0.1962, 0.6781, 0.7111], ["O", 0.8353, 0.6605, 0.9642], ["O", 0.8441, 0.8326, 0.6892], ["Sc", 0.8326, 0.8018, 0.8869], ["O", 0.5018, 0.5173, 0.963], ["Sc", 0.641, 0.4414, 0.7694], ["O", 0.8437, 0.3227, 0.6861], ["O", 0.8143, 0.4538, 0.7912], ["O", 0.6562, 0.8165, 0.7366], ["O", 0.159, 0.481, 0.6855], ["O", 0.3192, 0.0126, 0.8153], ["O", 0.8291, 0.1829, 0.6321], ["Sc", 0.7131, 0.6812, 0.6612], ["O", 0.1668, 0.3328, 0.9634], ["O", 0.6538, 0.8126, 0.633], ["O", 0.6478, 0.3131, 0.6325], ["O", 0.5021, 0.6573, 0.6822], ["O", 0.6775, 0.3285, 0.7399], ["Sc", 0.0247, 0.3302, 0.7171], ["O", 0.0289, 0.5153, 0.906], ["Sc", 0.6783, 0.1866, 0.9417], ["O", 0.7829, 0.1209, 0.912], ["N", 0.3222, 0.3105, 0.684], ["O", 0.0024, 0.6563, 0.6952], ["Sc", 0.8103, 0.4756, 0.7094], ["N", 0.8189, 0.6303, 0.7437], ["Sc", 0.7819, 0.7848, 0.7649], ["Sc", 0.8762, 0.3182, 0.8867], ["O", 0.9951, 0.0188, 0.9654], ["Sn", 0.3295, 0.9834, 0.9361], ["O", 0.6663, 0.8258, 0.9074], ["O", 0.7414, 0.3402, 0.9116], ["O", 0.8263, 0.6638, 0.6313], ["Sc", 0.9755, 0.6248, 0.7679], ["O", 0.721, 0.161, 0.8558], ["Sn", 0.132, 0.1354, 0.6638], ["O", 0.1251, 0.0831, 0.7972], ["O", 0.9612, 0.9885, 0.9111], ["O", 0.32, 0.1487, 0.9629], ["Sc", 0.1566, 0.1606, 0.9385], ["Sc", 0.6394, 0.9935, 0.8844], ["O", 0.4929, 0.1531, 0.6788], ["O", 0.5007, 0.0197, 0.964], ["Sn", 0.9994, 0.8244, 0.7141], ["Sc", 0.9911, 0.3567, 0.6549], ["O", 0.3478, 0.6605, 0.6325], ["Sc", 0.1613, 0.4889, 0.9357], ["Sc", 0.3057, 0.9674, 0.6625], ["O", 0.1811, 0.8456, 0.6317], ["N", 0.4381, 0.8252, 0.7936], ["Sc", 0.8086, 0.9864, 0.709], ["Sn", 0.3789, 0.74, 0.8773], ["Sc", 0.8008, 0.0959, 0.8186], ["Sn", 0.5012, 0.3267, 0.6602], ["O", 0.6602, 0.8342, 0.9656], ["Sn", 0.3445, 0.3123, 0.7301], ["Sn", 0.5029, 0.8262, 0.6588], ["Sc", 0.5073, 0.6728, 0.9396], ["Sc", 0.8177, 0.9852, 0.9394], ["Sc", 0.9425, 0.8945, 0.8247], ["O", 0.3177, 0.6405, 0.7373], ["Sc", 0.8543, 0.5257, 0.9374], ["N", 0.0462, 0.8904, 0.8633], ["O", 0.9485, 0.2474, 0.7944], ["O", 0.5012, 0.9896, 0.633], ["O", 0.0046, 0.0102, 0.6327], ["O", 0.0048, 0.498, 0.9637], ["O", 0.9998, 0.7942, 0.7942], ["O", 0.1788, 0.8372, 0.9622], ["O", 0.1568, 0.9887, 0.6874], ["O", 0.5531, 0.3705, 0.8193], ["Sc", 0.8031, 0.2764, 0.7652], ["N", 0.4383, 0.9555, 0.9008], ["O", 0.8854, 0.4534, 0.8539], ["O", 0.28, 0.1916, 0.8532], ["O", 0.8288, 0.9494, 0.7945], ["O", 0.2077, 0.7548, 0.8633], ["O", 0.3308, 0.6551, 0.9636], ["O", 0.3254, 0.1627, 0.6335], ["O", 0.6102, 0.6115, 0.7852], ["O", 0.8194, 0.1521, 0.9657], ["O", 0.1543, 0.2857, 0.7419], ["O", 0.8586, 0.648, 0.9022], ["Sn", 0.0915, 0.1096, 0.877], ["O", 0.0057, 0.5061, 0.6307], ["Sc", 0.0002, 0.1298, 0.7687], ["Sc", 0.7179, 0.3264, 0.8276], ["N", 0.3872, 0.2194, 0.7661], ["O", 0.1628, 0.3303, 0.6333], ["O", 0.6897, 0.3482, 0.9654], ["O", 0.9202, 0.0608, 0.8507], ["O", 0.3386, 0.5978, 0.9098], ["Sc", 0.6744, 0.1646, 0.6631], ["Sc", 0.3212, 0.4929, 0.661], ["Sc", 0.263, 0.9705, 0.8638], ["O", 0.6588, 0.4907, 0.6831], ["O", 0.6586, 0.9857, 0.6821], ["O", 0.3416, 0.8206, 0.6824], ["O", 0.2457, 0.0705, 0.9077], ["N", 0.1554, 0.8179, 0.743], ["N", 0.5335, 0.8799, 0.8077], ["Sc", 0.9992, 0.6399, 0.8743], ["O", 0.7532, 0.7301, 0.8444], ["Sn", 0.5511, 0.5815, 0.8285], ["O", 0.4938, 0.4878, 0.6335], ["Sn", 0.4863, 0.6257, 0.7283], ["Sn", 0.3409, 0.2152, 0.8113], ["Sn", 0.2031, 0.9577, 0.7763], ["O", 0.8589, 0.1542, 0.7386], ["O", 0.9884, 0.1683, 0.6853], ["O", 0.9812, 0.4681, 0.7403], ["O", 0.9572, 0.9565, 0.7407]]}, "definitions": "The barrier for holes is the channel's valence edge less the insulator's, and that for electrons is the insulator's conduction edge less the channel's. By our own rule, the glass's valence edge passes over one filled level for every 20 anions, which in oxides usually puts it 0.2 to 0.7 eV under the highest, and with nitrogen can put it further. Its conduction edge passes over up to as many empty levels that are spread over fewer than ten atoms.", "run_times": ["r²SCAN and HSE06 on the channel's crystal (8 atoms): 8 s on 16 vCPUs (Intel Xeon).", "melt, quench and vibrations of the glass with PET-MAD, 6 runs (103 atoms): 1,236 to 3,499 s each on 4 vCPUs (AMD EPYC, Intel Xeon).", "r²SCAN relaxation of the glass in the DFT code, 6 runs (103 atoms): 141 to 902 s each on 16 vCPUs (AMD EPYC, Intel Xeon).", "levels of the glass in the DFT code, once with HSE06 and twice with dielectric-dependent PBE0, 6 runs (103 atoms): 292 to 436 s each on 16 vCPUs (AMD EPYC, Intel Xeon).", "melt and quench of the insulator on the channel with PET-MAD, 10 runs (282 atoms): 627 to 1,756 s each on 16 vCPUs (AMD EPYC, Intel Xeon).", "r²SCAN relaxation of the stack in the DFT code, 10 runs (378 atoms): 226 to 593 s each on 16 vCPUs (AMD EPYC, Intel Xeon)."]}